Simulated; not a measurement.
{"material": "amorphous LuScO₃ on 4H-SiC", "family": "amorphous insulators on GaN and silicon carbide", "design": {"channel": "4H-SiC", "host": "Lu", "guest": "Sc", "share": 0.5, "nitrogen": 0}, "what": "one cell of amorphous LuScO₃", "formula": "Lu21Sc21O63", "method": "Quenched from the melt with the learned potential PET-MAD, which also gave the vibrations, and relaxed with its cell in r²SCAN (our DFT code). The gap with vibrations is from one snapshot, so its difference from the gap at rest is noisy. A gap is at Γ. It passes over one filled level for every 20 anions, and up to as many empty ones that are spread over fewer than ten atoms. The optical permittivity is from r²SCAN in VASP.", "check_against_measurements": {"summary": "Barriers for holes were compared with 18 photoemission values from three groups, mostly of simple oxides on GaN. A change of insulator within one group's values was 0.63 eV off, against 1.03 eV for predicting no change, but among the metal oxides alone it was hardly better than predicting no change. Barriers for electrons failed the same check (1.6 eV off, no better than no change), and oxynitrides, the interface's own dipole and the other properties are unchecked.", "properties": {"barrier for holes": {"bar": "missed, with an error in a change of 0.63 eV, where 0.5 was allowed and predicting no change gives 1.03", "least_change_taken_as_resolved": "0.65 eV"}}, "failed": {"barrier for electrons": "an error in a change of 1.63 eV, against a bar of 0.50 and 1.60 for predicting no change"}}, "known_limit": "Against 12 measured cases on GaN and SiC, ten of this method's conduction edges were within about 0.8 eV, as often high as low. MgO's was about 3 eV too low, and that of an oxide of Al and Ti 1.5 eV too high. So a change in the barrier for electrons between insulators was no better than predicting none.", "caveats": ["By our own rule, a cell is partly crystallised if its cations' strongest Bragg peak is over half a perfect crystal's. Glassy ones have 0.15 to 0.4 of it, and some lie between.", "The hybrid's gaps of these glasses can miss those of real films by about 2 eV either way. Silica's is 9.9 eV against a measured 8.9 (Afanas'ev and Stesmans, 2000), and MgO's barriers on GaN are 2.3 eV for holes and 0.1 for electrons, against a measured 1.2 and 2.8 (Supardan and colleagues, 2019)."], "quench_ps": 14.1, "partly_crystallised": false, "density_g_cm3": 6.571, "optical_permittivity_zz": 3.838, "gap_ev": {"r2scan": 4.076, "hse06": 5.236, "dielectric_dependent_pbe0": 6.073, "dielectric_dependent_pbe0_with_vibrations": 5.904}, "cations": {"Lu": {"anions_around": 6.333, "median_bond_angstrom": 2.238}, "Sc": {"anions_around": 5.429, "median_bond_angstrom": 2.092}}, "largest_force_left_ev_angstrom": 0.047, "structure_from_learned_potential": {"lattice_angstrom": [[11.249, 0.0, 0.0], [0.0, 11.249, 0.0], [0.0, 0.0, 11.249]], "sites_fractional": [["Lu", 0.442, 0.1929, 0.87], ["O", 0.946, 0.0084, 0.0575], ["Lu", 0.0496, 0.895, 0.1962], ["Sc", 0.5424, 0.4687, 0.8737], ["Lu", 0.8668, 0.6287, 0.2868], ["Sc", 0.413, 0.3163, 0.14], ["O", 0.0151, 0.0527, 0.3081], ["Sc", 0.0696, 0.9723, 0.4761], ["Sc", 0.1617, 0.2273, 0.02], ["O", 0.6281, 0.0092, 0.4711], ["Sc", 0.0781, 0.4257, 0.5127], ["O", 0.427, 0.9145, 0.6485], ["O", 0.4411, 0.0163, 0.934], ["O", 0.3053, 0.1495, 0.1023], ["O", 0.8976, 0.5511, 0.8981], ["O", 0.2855, 0.3014, 0.8927], ["O", 0.1387, 0.596, 0.5596], ["Lu", 0.2732, 0.9505, 0.9967], ["O", 0.0041, 0.512, 0.3454], ["O", 0.1912, 0.3639, 0.3623], ["Sc", 0.2588, 0.9714, 0.6861], ["Lu", 0.1847, 0.24, 0.7337], ["O", 0.5334, 0.3036, 0.0005], ["Lu", 0.4558, 0.7638, 0.5535], ["Lu", 0.9011, 0.4305, 0.7482], ["O", 0.2363, 0.9305, 0.1942], ["Sc", 0.8706, 0.8721, 0.7106], ["O", 0.2446, 0.1217, 0.3931], ["O", 0.924, 0.7437, 0.1463], ["O", 0.3442, 0.6667, 0.6707], ["O", 0.413, 0.4414, 0.4319], ["O", 0.1064, 0.0823, 0.6312], ["Sc", 0.6173, 0.1732, 0.3882], ["O", 0.3918, 0.5329, 0.9676], ["Lu", 0.94, 0.4108, 0.0384], ["O", 0.1738, 0.8527, 0.5707], ["Sc", 0.1006, 0.2111, 0.3194], ["Sc", 0.1744, 0.7174, 0.4293], ["Lu", 0.5329, 0.6257, 0.0811], ["O", 0.825, 0.4616, 0.1855], ["O", 0.2497, 0.3835, 0.1174], ["O", 0.6089, 0.1552, 0.7687], ["Lu", 0.7331, 0.664, 0.8684], ["Lu", 0.7992, 0.8744, 0.0753], ["O", 0.1074, 0.8495, 0.0103], ["Lu", 0.6499, 0.3153, 0.6553], ["O", 0.7485, 0.2449, 0.5042], ["O", 0.3994, 0.7864, 0.0367], ["Lu", 0.5216, 0.0664, 0.6263], ["O", 0.5482, 0.6003, 0.5379], ["O", 0.2239, 0.6504, 0.2665], ["O", 0.3485, 0.1294, 0.7089], ["O", 0.8935, 0.483, 0.5637], ["Sc", 0.7583, 0.1429, 0.8821], ["Sc", 0.544, 0.9301, 0.0443], ["O", 0.7284, 0.2473, 0.2608], ["O", 0.1517, 0.083, 0.9051], ["O", 0.179, 0.6171, 0.8546], ["Sc", 0.6804, 0.37, 0.1133], ["Sc", 0.5431, 0.5337, 0.3576], ["Sc", 0.341, 0.2792, 0.4439], ["O", 0.3406, 0.791, 0.4186], ["O", 0.477, 0.952, 0.2065], ["O", 0.8796, 0.0375, 0.7914], ["Sc", 0.7757, 0.9162, 0.4147], ["Lu", 0.741, 0.6068, 0.5621], ["O", 0.5089, 0.2251, 0.5248], ["O", 0.7855, 0.7422, 0.4227], ["O", 0.0259, 0.2577, 0.1544], ["O", 0.7507, 0.7486, 0.6914], ["O", 0.5169, 0.6772, 0.2598], ["Lu", 0.8372, 0.3697, 0.3775], ["O", 0.2545, 0.3527, 0.5944], ["Lu", 0.8621, 0.1347, 0.1705], ["Lu", 0.9191, 0.17, 0.6122], ["O", 0.4823, 0.3781, 0.735], ["Lu", 0.0196, 0.6893, 0.9602], ["O", 0.7896, 0.9687, 0.2493], ["Lu", 0.3882, 0.4895, 0.6115], ["O", 0.0246, 0.8103, 0.7643], ["O", 0.7174, 0.5132, 0.3895], ["O", 0.0309, 0.3221, 0.6624], ["Sc", 0.2182, 0.4675, 0.9546], ["O", 0.068, 0.3461, 0.9102], ["O", 0.0447, 0.8213, 0.3728], ["Sc", 0.016, 0.9627, 0.8996], ["O", 0.6476, 0.7718, 0.0331], ["O", 0.2574, 0.8579, 0.819], ["O", 0.861, 0.8119, 0.9074], ["O", 0.7091, 0.4877, 0.7323], ["Sc", 0.1543, 0.4942, 0.2358], ["O", 0.8974, 0.9722, 0.5439], ["O", 0.806, 0.2611, 0.0175], ["Lu", 0.3633, 0.7856, 0.2342], ["O", 0.4534, 0.2156, 0.2903], ["O", 0.0818, 0.5384, 0.0718], ["Lu", 0.3661, 0.7027, 0.8644], ["O", 0.8126, 0.2647, 0.7478], ["O", 0.695, 0.0281, 0.0098], ["O", 0.9851, 0.2626, 0.4413], ["Sc", 0.3491, 0.0658, 0.2532], ["O", 0.5438, 0.6464, 0.8403], ["O", 0.6674, 0.5135, 0.9972], ["Sc", 0.1599, 0.7154, 0.6964], ["O", 0.5326, 0.4461, 0.1927]]}, "structure_after_r2scan": {"lattice_angstrom": [[11.472, 0.157, -0.104], [0.157, 11.204, 0.316], [-0.104, 0.316, 11.073]], "sites_fractional": [["Lu", 0.4402, 0.1991, 0.8731], ["O", 0.9439, 0.009, 0.0519], ["Lu", 0.0576, 0.89, 0.1937], ["Sc", 0.5445, 0.4745, 0.8669], ["Lu", 0.8697, 0.6313, 0.2903], ["Sc", 0.4196, 0.328, 0.1326], ["O", 0.0201, 0.0485, 0.3092], ["Sc", 0.0506, 0.9579, 0.4788], ["Sc", 0.1657, 0.2301, 0.0232], ["O", 0.6264, 0.0158, 0.4734], ["Sc", 0.0754, 0.4258, 0.5141], ["O", 0.4254, 0.9186, 0.6296], ["O", 0.4419, 0.0127, 0.9263], ["O", 0.3246, 0.1567, 0.0842], ["O", 0.8965, 0.5537, 0.8994], ["O", 0.2808, 0.308, 0.8865], ["O", 0.1588, 0.5848, 0.5655], ["Lu", 0.2761, 0.9523, 0.9889], ["O", 0.0131, 0.5223, 0.3498], ["O", 0.1828, 0.3625, 0.3651], ["Sc", 0.2619, 0.9722, 0.6666], ["Lu", 0.1813, 0.2315, 0.7359], ["O", 0.5396, 0.3069, 0.9968], ["Lu", 0.4641, 0.7537, 0.5682], ["Lu", 0.902, 0.4263, 0.7556], ["O", 0.2398, 0.939, 0.1886], ["Sc", 0.8629, 0.8697, 0.7169], ["O", 0.256, 0.1269, 0.3851], ["O", 0.9317, 0.7435, 0.1444], ["O", 0.3449, 0.6651, 0.6805], ["O", 0.3973, 0.4487, 0.4229], ["O", 0.1013, 0.074, 0.6282], ["Sc", 0.6143, 0.1792, 0.3894], ["O", 0.3946, 0.5265, 0.9722], ["Lu", 0.9419, 0.412, 0.0451], ["O", 0.1766, 0.8476, 0.5626], ["Sc", 0.1021, 0.2094, 0.3278], ["Sc", 0.1795, 0.7113, 0.429], ["Lu", 0.5366, 0.6234, 0.0811], ["O", 0.8279, 0.4603, 0.1898], ["O", 0.2514, 0.3837, 0.1227], ["O", 0.6073, 0.1612, 0.7729], ["Lu", 0.7304, 0.6644, 0.8709], ["Lu", 0.8005, 0.8752, 0.0734], ["O", 0.1101, 0.8507, 0.005], ["Lu", 0.6442, 0.3225, 0.6544], ["O", 0.7434, 0.2478, 0.5076], ["O", 0.4029, 0.7863, 0.0388], ["Lu", 0.5204, 0.0691, 0.6333], ["O", 0.5465, 0.583, 0.5436], ["O", 0.2191, 0.6629, 0.2584], ["O", 0.347, 0.1278, 0.7083], ["O", 0.9016, 0.5001, 0.5752], ["Sc", 0.7588, 0.1442, 0.8842], ["Sc", 0.5444, 0.9259, 0.0448], ["O", 0.7341, 0.2411, 0.2614], ["O", 0.1482, 0.0915, 0.9073], ["O", 0.18, 0.6248, 0.8619], ["Sc", 0.6839, 0.3651, 0.1102], ["Sc", 0.5416, 0.5279, 0.3634], ["Sc", 0.3391, 0.2805, 0.4411], ["O", 0.3483, 0.7656, 0.427], ["O", 0.4783, 0.9488, 0.2085], ["O", 0.8773, 0.0387, 0.7873], ["Sc", 0.7656, 0.9147, 0.4158], ["Lu", 0.7394, 0.6061, 0.5643], ["O", 0.5078, 0.2321, 0.5251], ["O", 0.7805, 0.7409, 0.4188], ["O", 0.034, 0.2531, 0.1556], ["O", 0.7396, 0.7545, 0.686], ["O", 0.5177, 0.6731, 0.2593], ["Lu", 0.8304, 0.3637, 0.3733], ["O", 0.2479, 0.345, 0.5915], ["Lu", 0.8738, 0.1304, 0.177], ["Lu", 0.9133, 0.1681, 0.6149], ["O", 0.4767, 0.3829, 0.7349], ["Lu", 0.017, 0.6928, 0.9584], ["O", 0.7955, 0.966, 0.2485], ["Lu", 0.3655, 0.4893, 0.6052], ["O", 0.0211, 0.8064, 0.7599], ["O", 0.7174, 0.5103, 0.3969], ["O", 0.0255, 0.3143, 0.6655], ["Sc", 0.2173, 0.4682, 0.9551], ["O", 0.067, 0.353, 0.9132], ["O", 0.0403, 0.8124, 0.3748], ["Sc", 0.0204, 0.9713, 0.8936], ["O", 0.6536, 0.7686, 0.0399], ["O", 0.2554, 0.8631, 0.8115], ["O", 0.855, 0.8109, 0.9031], ["O", 0.7057, 0.489, 0.7392], ["Sc", 0.1578, 0.5012, 0.2375], ["O", 0.8864, 0.9684, 0.5438], ["O", 0.8107, 0.2612, 0.0187], ["Lu", 0.3667, 0.786, 0.239], ["O", 0.4565, 0.2184, 0.286], ["O", 0.08, 0.5364, 0.0731], ["Lu", 0.3625, 0.7027, 0.8703], ["O", 0.8091, 0.2661, 0.7464], ["O", 0.6887, 0.0242, 0.0036], ["O", 0.9804, 0.262, 0.4415], ["Sc", 0.3567, 0.0708, 0.2454], ["O", 0.541, 0.6577, 0.8459], ["O", 0.6688, 0.5125, 0.9955], ["Sc", 0.1599, 0.7164, 0.6971], ["O", 0.5422, 0.4425, 0.1963]]}, "run_times": ["r²SCAN and HSE06 on the channel's crystal in our DFT code (8 atoms): 8 s on 16 vCPUs (Intel Xeon).", "melt, quench and vibrations of the glass with PET-MAD, 6 runs (105 atoms): 1,645 to 2,265 s each on 4 vCPUs (AMD EPYC).", "r²SCAN relaxation of the glass in our DFT code, 6 runs (105 atoms): 235 to 772 s each on 16 vCPUs (AMD EPYC, Intel Xeon).", "levels of the glass in our DFT code, once with HSE06 and twice with dielectric-dependent PBE0, 6 runs (105 atoms): 438 to 767 s each on 16 vCPUs (AMD EPYC, Intel Xeon).", "melt and quench of the insulator on the channel with PET-MAD, 10 runs (275 atoms): 1,118 to 1,828 s each on 16 vCPUs (AMD EPYC).", "r²SCAN relaxation of the stack in our DFT code, 10 runs (371 atoms): 284 to 699 s each on 16 vCPUs (AMD EPYC, Intel Xeon)."]}